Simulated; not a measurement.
{"fragment": "AlF2", "formula": "AlF2", "face": "Rh(100)", "about": "Part of a network of reactions for the thermal atomic layer deposition of Rh on itself. The slab was cut from the crystal at rev-vdW-DF2's lattice (a = 3.811 Å), and is 7.6 Å thick, with its lowest 60% of atoms held. In rev-vdW-DF2 its surface energy is 14% above that of the lowest face that was tried, (111). In rev-vdW-DF2's tests of this slab with Cl, CO and an adatom, a finer k-mesh than the energies' moved an energy of adsorption by up to 0.01 eV (0.6%), a wider cell (where the site was the same) by 0.007 eV (0.4%), and more held layers by 0.02 eV (1.1%), where the percentages are of those energies' mean size.", "method": "Plane-wave PAW DFT. rev-vdW-DF2 made the structures and vibrations, from starts that learned potentials proposed, and r²SCAN+rVV10, optB88-vdW and RPBE are single points on those structures. optB88-vdW is close kin to rev-vdW-DF2, so their agreement shows little, and RPBE has no dispersion, so it binds large fragments too weakly. A star marks what is adsorbed. Each fragment is alone in its cell on a clean face, where a film that grows is crowded and rough. Energies are electronic, with no zero-point energy unless they say so. The slab is Rh80, with its lowest 48 atoms held, in a cell of 1.16 nm² by 25 Å, with a dipole correction. Its k-mesh is 2×2 shifted for structures and 3×3 for energies, which are extrapolated from a Gaussian smearing of 0.2 eV. Each energy had a search for lower electronic states. rev-vdW-DF2's also tested for a magnet, and the other methods have spin only where it found one. Free molecules and solids were relaxed in rev-vdW-DF2 too, in cells and meshes of their own, and each method has one cutoff for them and the slab. Atoms count as bonded within 1.22 times the sum of their covalent radii plus 0.1 Å, and hollows of different stacking aren't told apart. Wavenumbers are with the slab held still, so by the reduced mass the stretch of a bond to one of its atoms is too low, by up to about half where that atom is much the lighter.", "search": "The learned potential PET-MAD relaxed 112 starts, which were made by docking it at random sites. It then tried 64 changes to the lowest. Another learned potential relaxed 144 more starts. DFT relaxed 5 of the proposed structures.", "known_errors": ["Against 9 binding energies of H, O and small molecules on Ru, Rh and Ir, derived from measurements, the mean absolute error was 0.33 eV (29% of the mean size) in rev-vdW-DF2, 0.49 (43%) in r²SCAN+rVV10, 0.33 (29%) in optB88-vdW and 0.29 (25%) in RPBE. In rev-vdW-DF2, all of them were too strong. RPBE's error is mostly that of NH₃ and two alkanes, which it binds too weakly or not at all. In rev-vdW-DF2, 7 differences between them of over 0.2 eV (0.61 on average) were 25% off, and 100% had the right sign. So rev-vdW-DF2 missed our pass mark (0.2 eV and 25%, with differences under 50% off and 85% right in sign). Trends between faces are barely tested. No measured case had a halogen, a precursor or a large ligand, or was on Mo or a compound.", "In all 26 whole reactions that were checked against tabulated enthalpies (of metal halides, carbonyls and RuO₄), all four methods put the way from the gaseous precursor to the film too far uphill, by a mean 1.6 to 1.9 eV a molecule (47% to 57% of the mean size). Their spread doesn't show this error, and how it's shared among the steps is unknown.", "A random 75 early fragments were searched again, about three times as hard and from another seed. In rev-vdW-DF2 that found a state over 0.1 eV lower (3% of a mean formation energy) in 6 of them, by at most 0.8 eV. The larger ones among them had had about 50 to 65 starts on PET-MAD, where later ones have 112."], "formation_energy_eV": {"reaction": "Al(solid) + 2 HF(g) → AlF2* + H2(g)", "rev-vdW-DF2": -4.18, "r²SCAN+rVV10": -4.49, "optB88-vdW": -4.44, "RPBE": -3.56, "range": "0.93 eV, 22% of their mean size (0.31 eV without RPBE)", "signs": "agree"}, "in_rev-vdW-DF2": {"bonded": "Al to 4 Rh; F to 1 Rh", "bonds_to_the_slab_Å": {"Al1–Rh(s)": [2.56, 2.69, 2.69, 2.83], "F2–Rh(s)": [2.36]}, "own_bonds_Å": {"Al1–F2": 1.73, "Al1–F3": 1.67}, "bader_charge_e": 0.48, "bader_charges_e": {"Al1": 2.17, "F2": -0.83, "F3": -0.86}, "work_function_eV": {"clean": 5.37, "with_it": 6.03}, "d_band_centre_of_the_bonded_atoms_when_clean_eV": -1.69, "largest_move_of_a_slab_atom_Å": 0.07, "wavenumbers_cm-1": "35 76 86 93 135 174 289 635 799", "poses_and_their_eV_above_it_on_the_structures_mesh": [["Al to 4 Rh; F to 1 Rh", 0.0], ["Al to 4 Rh", 0.03]], "structure_Å": "Al1 0.00 0.00 1.91; F2 -1.17 1.19 2.36; F3 0.67 -0.67 3.28; Rh(s) -1.47 -1.20 0.01; Rh(s) -1.51 1.52 0.06; Rh(s) 1.21 -1.20 -0.01; Rh(s) 1.22 1.48 0.01"}, "run_times": ["a search for a fragment's poses with the learned potential PET-MAD (83 atoms): 550 s on 16 vCPUs (AMD EPYC).", "relaxations with a learned potential, and not DFT (83 atoms): 7 s on one shared H100.", "rev-vdW-DF2 relaxation of a slab, 6 runs (80 to 83 atoms): 67 to 338 s each on 16 vCPUs (AMD EPYC, Intel Xeon).", "rev-vdW-DF2 single point on a slab, with a search for lower electronic states, 4 runs (80 to 83 atoms): 36 to 596 s each on 16 vCPUs (AMD EPYC).", "r²SCAN+rVV10 single point on a slab, with a search for lower electronic states, 2 runs (80 to 83 atoms): 157 to 288 s each on 16 vCPUs (AMD EPYC).", "optB88-vdW single point on a slab, with a search for lower electronic states, 2 runs (80 to 83 atoms): 114 to 129 s each on 16 vCPUs (Intel Xeon).", "RPBE single point on a slab, with a search for lower electronic states, 2 runs (80 to 83 atoms): 63 to 153 s each on 16 vCPUs (AMD EPYC, Intel Xeon).", "rev-vdW-DF2 force constants of an adsorbate by finite differences in the DFT code (83 atoms): 281 s on 16 vCPUs (AMD EPYC)."]}